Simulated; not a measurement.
{"material": "AlN with Ca on 12.5% of the cation sites and Zr on 12.5% of the cation sites, stress-free", "series": ["AlN with 6 X on cation sites and 6 Zr on cation sites, in a cell of 48 formula units, stress-free: the element X changes", "AlN with 6 Ca on cation sites and 6 X on cation sites, in a cell of 48 formula units, stress-free: the element X changes", "AlN with n Ca on cation sites and n Zr on cation sites, in a cell of 48 formula units, stress-free: the number n changes"], "method": "Plane-wave PAW DFT in our DFT code, with static nuclei, in a neutral periodic cell of 48 formula units, Al36Ca6Zr6N48. Structures were searched with the learned potential PET-MAD, which also proposed the steps, and relaxed on r²SCAN+rVV10's forces at the k-point (¼, ¼, ¼). Values in r²SCAN, PBEsol and LDA are each relaxed again in that functional, on its own lattice, and HSE06's are single points on the r²SCAN+rVV10 structures. Energies, gaps and charges are taken on four k-points that include Γ, after a search for lower electronic states, which also tries spin in the main method, and in the others if the gap is narrow. A gap is between the last filled and the first empty level there, a defect's included. The smooth cutoff is centred at 570 eV, or 510 eV in HSE06. The cell's size and c/a are free, and it keeps its hexagonal shape. The cations are in one fixed quasi-random arrangement. Coordinations are Hoppe's effective ones, with their weighted bond lengths. The dopants' and vacancies' sites aren't searched again in the reversed state, so it can differ in energy. Uniform reversal is a climbing elastic band on which the columns of atoms along c are held in step. The atoms are otherwise free. A barrier is its top over the starting state. That top wasn't tested for a second unstable direction, so a lower way may lie beside it. The polarisation is half the charge that a reversal moves along c, by Berry phases. Those phases, and the images' and the reversed state's energies, are at (¼, ¼, ¼). The steepest slope is the field along c at which the band's own path would run downhill throughout. Nothing is relaxed in a field, so it only estimates the intrinsic coercive field. Real films switch by nuclei and moving walls, at lower fields. The free path holds no atoms, and its barrier depends on the cell's size. It was searched with PET-MAD, on which its way between the saddles rests. The other methods have only the saddle that is highest in the main one.", "known_errors": ["The checks against measurements give mean differences, for r²SCAN+rVV10 unless another method is named. Our marks were set beforehand. A value's is in brackets, and changes between compositions or stresses have to be within 50% of their size, with 80% going the right way.", "The polarisation, against the remanent one of AlScN, AlBN, AlYN, AlGdN, GaScN and ZnMgO films: 7% off on 15 values (mark 10%); the changes are 37% off; 6 of 6 go the right way. This met our marks.", "The steepest slope of a uniform reversal's energy against its polarisation, in stress-free cells, against alloy films' coercive fields: 4.0 times as large on 9 values (mark 50%). This missed our marks. In clamped AlScN it's 6 times. Films switch by nuclei and moving walls.", "That slope's relative changes, against those of coercive fields: the changes are 39% off; 12 of 14 go the right way. This met our marks.", "Barriers have no measured values. Other dopants weren't checked, nor the effects of vacancies.", "VASP's r²SCAN+rVV10 differs by 1% on 6 barriers (of 228 meV per formula unit on average).", "In undoped crystals, on 24 barriers (of 409 meV per formula unit on average), the differences from the RPA are 3% for r²SCAN+rVV10, 4% for r²SCAN, 8% for PBEsol, 4% for LDA and 2% for HSE06.", "The free path is searched twice, the second time harder, and the lower sound one is kept. ", "Our DFT code warns that the Berry phases' mesh is coarse, but 2×2×4 k-points changed 7 polarisations by 0.2% at most.", "Another quasi-random arrangement of the dopants changed 12 uniform barriers by 4% on average, and 19 meV per formula unit at most."], "starting_state": {"r²SCAN+rVV10": {"a_A": 3.263, "c_A": 5.077, "c_over_a": 1.556, "mean_u": 0.3901, "least_and_most_buckling_of_a_column_A": [0.21, 0.73], "volume_per_cation_site_A3": 23.41, "by_element": {"Al": {"coordination": 3.9, "bond_A": 1.906, "bader_charge_e": 2.49}, "Zr": {"coordination": 4.0, "bond_A": 2.07, "bader_charge_e": 2.28}, "Ca": {"coordination": 4.0, "bond_A": 2.265, "bader_charge_e": 1.43}, "N": {"coordination": 3.6, "bond_A": 1.932, "bader_charge_e": -2.33}}}, "gap_eV": {"r²SCAN+rVV10": 1.81, "HSE06": 2.6}}, "uniform_reversal": {"by the layered hexagonal structure": {"motion": "Each buckled layer flattens, and buckles the other way.", "barrier_meV_per_formula_unit": {"r²SCAN+rVV10": 169.9, "r²SCAN": 180.0, "PBEsol": 130.5, "LDA": 125.6, "HSE06": 167.1}, "polarisation_uC_per_cm2": {"r²SCAN+rVV10": 115.2, "r²SCAN": 115.4, "PBEsol": 113.9, "LDA": 114.9}, "steepest_slope_as_a_field_there_and_back_MV_per_cm": {"r²SCAN+rVV10": [21.3, 19.6], "r²SCAN": [22.5, 20.5], "PBEsol": [17.2, 15.7], "LDA": [17.1, 15.7]}, "reversed_state's_energy_meV_per_formula_unit": {"r²SCAN+rVV10": -10.0, "r²SCAN": -9.2, "PBEsol": -9.1, "LDA": -10.1}, "r²SCAN+rVV10": {"anions'_mean_travel_against_the_cations_A": 1.114, "effective_charge_of_an_anion_over_that_travel_e": -3.02, "images": {"charge_switched_uC_per_cm2": [0.0, 7.1, 16.9, 30.7, 49.8, 75.0, 102.6, 145.0, 176.1, 198.0, 212.9, 222.9, 230.5], "energy_meV_per_formula_unit": [0.0, 9.8, 37.8, 80.1, 126.1, 159.9, 169.8, 154.9, 116.2, 67.7, 25.6, -0.5, -10.0], "largest_force_left_eV_per_A": 0.05}}, "top": {"r²SCAN+rVV10": {"a_A": 3.425, "c_A": 4.382, "c_over_a": 1.28, "mean_u": 0.4887, "least_and_most_buckling_of_a_column_A": [0.0, 0.07], "volume_per_cation_site_A3": 22.26, "by_element": {"Al": {"coordination": 4.2, "bond_A": 1.958, "bader_charge_e": 2.5}, "Zr": {"coordination": 4.6, "bond_A": 2.108, "bader_charge_e": 2.31}, "Ca": {"coordination": 4.8, "bond_A": 2.254, "bader_charge_e": 1.4}, "N": {"coordination": 4.1, "bond_A": 1.991, "bader_charge_e": -2.34}}}, "gap_eV": {"r²SCAN+rVV10": 1.52, "HSE06": 2.33}}}}, "lowest_free_path_found": {"search": "PET-MAD relaxed 10 paths, towards 1 reversed state. The one that was kept, by its r²SCAN+rVV10 top, began as the route by the layered hexagonal structure, taken by single columns. It has 20 high summits in PET-MAD, of which r²SCAN+rVV10 refined 1.", "barrier_meV_per_formula_unit": {"r²SCAN+rVV10": 54.4, "r²SCAN": 51.3, "PBEsol": 52.3, "LDA": 55.0, "HSE06": 50.4}, "r²SCAN+rVV10": {"barrier_eV_per_cell": 2.61, "barrier_over_the_lowest_uniform_one": 0.32, "columns_at_the_top": {"under a fifth of the way": 14, "on their way": 1, "over four fifths of the way": 9}}, "top": {"r²SCAN+rVV10": {"a_A": 3.266, "c_A": 5.15, "c_over_a": 1.577, "mean_u": 0.4739, "least_and_most_buckling_of_a_column_A": [-0.77, 0.68], "volume_per_cation_site_A3": 23.79, "by_element": {"Al": {"coordination": 3.9, "bond_A": 1.902, "bader_charge_e": 2.49}, "Zr": {"coordination": 4.0, "bond_A": 2.066, "bader_charge_e": 2.28}, "Ca": {"coordination": 4.1, "bond_A": 2.279, "bader_charge_e": 1.43}, "N": {"coordination": 3.5, "bond_A": 1.927, "bader_charge_e": -2.33}}}, "gap_eV": {"r²SCAN+rVV10": 2.44, "HSE06": 3.22}}}, "changes": {"from": "AlN, stress-free", "the barrier to uniform reversal by the layered hexagonal structure, in meV per formula unit": {"r²SCAN+rVV10": -56.3, "r²SCAN": -54.8, "PBEsol": -64.0, "LDA": -68.5, "HSE06": -56.5, "methods_agree_on_the_sign": "yes"}, "the barrier on the lowest free path found, in meV per formula unit": {"r²SCAN+rVV10": -40.6, "r²SCAN": -40.1, "PBEsol": -40.2, "LDA": -41.0, "HSE06": -41.6, "methods_agree_on_the_sign": "yes"}, "the polarisation that reverses by the layered hexagonal structure, in μC/cm²": {"r²SCAN+rVV10": -19.8, "r²SCAN": -19.3, "PBEsol": -19.9, "LDA": -21.1, "methods_agree_on_the_sign": "yes"}}, "r²SCAN+rVV10_structure_at_the_top_by_the_layered_hexagonal_structure": {"cell_A": [[10.274, 0.0, 0.0], [0.0, 11.864, 0.0], [0.0, 0.0, 8.765]], "fractional_positions": {"Al": "0.9961 0.0037 0.9745; 0.1507 0.2543 0.9801; 0.9962 0.1627 0.2281; 0.1572 0.4145 0.2121; 0.9956 0.0013 0.4755; 0.1511 0.2557 0.4703; 0.9933 0.1666 0.7216; 0.1488 0.4145 0.7380; 0.9956 0.5025 0.9676; 0.9978 0.6686 0.2364; 0.1625 0.9253 0.2411; 0.9937 0.5013 0.4836; 0.1516 0.7539 0.4813; 0.9893 0.6643 0.7145; 0.1587 0.9166 0.7091; 0.3235 0.1764 0.2292; 0.5044 0.4137 0.2304; 0.5056 0.2507 0.4765; 0.3280 0.4954 0.9717; 0.5100 0.7425 0.9588; 0.5055 0.9181 0.2232; 0.5171 0.7515 0.4942; 0.5088 0.9095 0.7320; 0.8382 0.2478 0.9626; 0.6716 0.1612 0.2398; 0.6747 0.9930 0.4750; 0.8337 0.2448 0.4868; 0.6717 0.1605 0.7132; 0.8406 0.4132 0.7260; 0.6755 0.5028 0.9583; 0.8378 0.7524 0.9650; 0.8416 0.9204 0.2294; 0.6772 0.5005 0.4934; 0.8380 0.7555 0.4844; 0.6845 0.6688 0.7250; 0.8406 0.9181 0.7211", "Zr": "0.1505 0.7564 0.9654; 0.5048 0.2553 0.9769; 0.3330 0.6676 0.2241; 0.3219 0.4859 0.4814; 0.8367 0.4092 0.2233; 0.6751 0.6694 0.2241", "Ca": "0.3339 0.0019 0.9733; 0.3444 0.0043 0.4772; 0.3172 0.1642 0.7209; 0.5081 0.4202 0.7237; 0.3320 0.6778 0.7218; 0.6769 0.9979 0.9751", "N": "0.9993 0.0042 0.2232; 0.1465 0.2547 0.2176; 0.9949 0.1649 0.4689; 0.1417 0.4151 0.4596; 0.0001 0.0060 0.7145; 0.1324 0.2630 0.7204; 0.9939 0.1655 0.9692; 0.1556 0.4217 0.9785; 0.0036 0.5092 0.2178; 0.1547 0.7547 0.2245; 0.9941 0.6625 0.4697; 0.1442 0.9097 0.4656; 0.9957 0.5027 0.7204; 0.1342 0.7572 0.7130; 0.9829 0.6583 0.9681; 0.1434 0.9195 0.9707; 0.3303 0.0034 0.2246; 0.5112 0.2499 0.2292; 0.3260 0.2060 0.4489; 0.5177 0.4190 0.4573; 0.3336 0.9580 0.7196; 0.5166 0.2365 0.7136; 0.3179 0.1952 0.9899; 0.5047 0.4328 0.9846; 0.3295 0.4858 0.2166; 0.5045 0.7529 0.2222; 0.3288 0.6680 0.4668; 0.5272 0.9019 0.4601; 0.3067 0.4869 0.7220; 0.5317 0.7498 0.7180; 0.3394 0.6602 0.9783; 0.5063 0.8919 0.9799; 0.6761 0.9999 0.2372; 0.8343 0.2384 0.2224; 0.6720 0.1651 0.4696; 0.8351 0.4142 0.4762; 0.6745 0.9976 0.7039; 0.8324 0.2498 0.7150; 0.6809 0.1819 0.9693; 0.8387 0.4132 0.9641; 0.6645 0.4953 0.2148; 0.8469 0.7582 0.2237; 0.6779 0.6622 0.4744; 0.8403 0.9144 0.4728; 0.6971 0.5111 0.7239; 0.8375 0.7528 0.7138; 0.6776 0.6649 0.9669; 0.8588 0.9039 0.9648"}}, "run_times": ["one route's r²SCAN+rVV10 relaxations and elastic bands in our DFT code, with starts and steps from PET-MAD (96 atoms): 563 s on 8 vCPUs (AMD EPYC).", "a search for paths with PET-MAD, and its r²SCAN+rVV10 saddles in our DFT code, 2 runs (96 atoms): 1,774 to 3,220 s each on 16 vCPUs (AMD EPYC).", "r²SCAN+rVV10 single points in our DFT code, with a search for lower electronic states and Bader charges (96 atoms): 239 s on 16 vCPUs (AMD EPYC).", "the phases, bands and saddle relaxed again in r²SCAN, in our DFT code, with steps from PET-MAD (96 atoms): 377 s on 8 vCPUs (AMD EPYC).", "r²SCAN single points in our DFT code, with a search for lower electronic states (96 atoms): 108 s on 16 vCPUs (AMD EPYC).", "the phases, bands and saddle relaxed again in PBEsol, in our DFT code, with steps from PET-MAD (96 atoms): 329 s on 8 vCPUs (AMD EPYC).", "PBEsol single points in our DFT code, with a search for lower electronic states (96 atoms): 31 s on 16 vCPUs (AMD EPYC).", "the phases, bands and saddle relaxed again in LDA, in our DFT code, with steps from PET-MAD (96 atoms): 271 s on 8 vCPUs (AMD EPYC).", "LDA single points in our DFT code, with a search for lower electronic states (96 atoms): 26 s on 16 vCPUs (AMD EPYC).", "HSE06 single points in our DFT code, with a search for lower electronic states (96 atoms): 35 s on one H200.", "r²SCAN+rVV10 single points in our DFT code, with a search for lower electronic states and Berry phases (96 atoms): 202 s on 16 vCPUs (AMD EPYC).", "r²SCAN single points in our DFT code, with a search for lower electronic states and Berry phases (96 atoms): 135 s on 16 vCPUs (AMD EPYC).", "PBEsol single points in our DFT code, with a search for lower electronic states and Berry phases (96 atoms): 63 s on 16 vCPUs (AMD EPYC).", "LDA single points in our DFT code, with a search for lower electronic states and Berry phases (96 atoms): 64 s on 16 vCPUs (AMD EPYC)."]}